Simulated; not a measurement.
{"formula": "Cu2ZnSnSeS3", "space_group": "P1", "property": "electric field gradients and quadrupole couplings", "method": {"name": "r²SCAN", "program": "dft", "known_error": "In our tests on 74 crystals, 83 quadrupole couplings of various elements lay typically 10% from the measured ones, and within 25% four times in five, though small ones can be far off."}, "notes": ["The gradients are for atoms at rest. Vzz is the tensor's principal value of largest size. A coupling is the size of eQVzz/h, for the isotope's tabulated quadrupole moment Q (Stone, IAEA, INDC(NDS)-0833, 2021). A site's number counts its element's sites in the structure's order.", "Spin–orbit coupling is left out, which can move the gradients at and beside Sn. In our tests it moved some heavy elements' by next to nothing, and Bi's in Bi₂Se₃ by over half.", "The remaining notes are on the crystal's structure and ground state.", "r²SCAN puts Cu's and Ag's filled d levels too high, so such a compound's gap is typically 0.6 to 1.1 eV too narrow, and can close."], "caution": "Some of these results are doubtful; see the notes after them.", "structure": {"cell": {"a": 5.485, "b": 5.48, "c": 6.722, "alpha": 114.15, "beta": 114.22, "gamma": 89.86}, "sites": [["Cu", "1a", 0, 0, 0], ["Cu", "1a", 0.2061, 0.736, 0.4712], ["Zn", "1a", 0.4731, 0.5181, 0.9918], ["Sn", "1a", 0.731, 0.2603, 0.4846], ["Se", "1a", 0.5978, 0.1153, 0.7469], ["S", "1a", 0.1144, 0.6498, 0.7428], ["S", "1a", 0.3363, 0.3845, 0.2276], ["S", "1a", 0.8603, 0.8704, 0.2273]], "relaxed_in": "r²SCAN", "starting_structure": "a calculated one from the Materials Project"}, "values": {"sites": {"Cu1": {"Vzz_1e21_V_per_m2": 1.55, "asymmetry": 0.42, "Vzz_axis": "towards a neighbouring Se", "isotope": "63Cu", "quadrupole_coupling_size_MHz": 8.25, "highest_NQR_line_MHz": 4.24}, "Cu2": {"Vzz_1e21_V_per_m2": 2.0, "asymmetry": 0.39, "Vzz_axis": "at 61° to its shortest bond (to S)", "isotope": "63Cu", "quadrupole_coupling_size_MHz": 10.6, "highest_NQR_line_MHz": 5.44}, "Zn": {"Vzz_1e21_V_per_m2": 0.72, "asymmetry": 0.5, "isotope": "67Zn", "quadrupole_coupling_size_MHz": 2.12, "highest_NQR_line_MHz": 0.609}, "Sn": {"Vzz_1e21_V_per_m2": -1.46, "asymmetry": 0.81}, "Se": {"Vzz_1e21_V_per_m2": 26.5, "asymmetry": 0.31}, "S1": {"Vzz_1e21_V_per_m2": 10.5, "asymmetry": 0.28, "isotope": "33S", "quadrupole_coupling_size_MHz": 17.6, "highest_NQR_line_MHz": 8.91}, "S2": {"Vzz_1e21_V_per_m2": 10.4, "asymmetry": 0.34, "isotope": "33S", "quadrupole_coupling_size_MHz": 17.4, "highest_NQR_line_MHz": 8.89}, "S3": {"Vzz_1e21_V_per_m2": 10.4, "asymmetry": 0.37, "isotope": "33S", "quadrupole_coupling_size_MHz": 17.4, "highest_NQR_line_MHz": 8.89}}}, "ground_state": {"method": "r²SCAN", "program": "dft", "energy_above_hull_meV_per_atom": 13, "magnetic_order": "none"}, "notes_on_the_results": {"notes": ["By Löwdin's projections, Cu1's d orbitals hold 9.81 electrons, and dxy + dx²−y² − (dxz + dyz)/2 − dz² is −0.01, with z along the axis of Vzz; Cu2's d orbitals hold 9.80 electrons, and dxy + dx²−y² − (dxz + dyz)/2 − dz² is +0.01, with z along the axis of Vzz. These counts move charge from anions to cations, so they compare only between sites with like neighbours, and to about 0.03 electron. A positive imbalance makes Vzz more positive, but uneven p orbitals, which aren't counted, often outweigh it.", "Where the asymmetry is near 1, Vzz's sign and axis say little."]}, "run_times": {"this_property": ["r²SCAN single point with electric field gradients (8 atoms, 294 k-points): 11 s on 16 vCPUs (Intel Xeon).", "r²SCAN single point (8 atoms, 294 k-points): 23 s on 16 vCPUs (Intel Xeon).", "Together these used 9.1 vCPU-minutes."]}}